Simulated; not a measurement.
{"formula": "Hg2CdSe2S", "space_group": "Cmc2_1", "property": "spontaneous polarisation and its reversal", "method": {"name": "r²SCAN+rVV10, with a search for a non-polar structure from which the Berry phase could be followed, at 0 K", "program": "The DFT code, with our own scripts for that search", "known_error": "The error of these figures isn't known, since our tests against measurement counted no such run."}, "notes": ["The search went on to far references, which take a large shear, or a shift of over 1.2 Å for some atom or 0.56 Å as a root mean square.", "Of three far references that were found, DFT was given only the one that a learned potential, PET-OMat, chose after relaxing each itself. No value here is the potential's.", "The values leave out spin–orbit coupling."], "caution": "The crystal's structure or ground state is in some doubt; see the notes after the results.", "values": {"spontaneous_polarisation_μC_per_cm2": null, "switching_barrier_upper_bound_meV_per_atom": null, "polar_well_depth_upper_bound_meV_per_atom": null, "ideal_switching_field_upper_bound_MV_per_cm": null}, "structure": {"cell": {"a": 12.823, "b": 7.397, "c": 6.99}, "sites": [["Hg", "8b", 0.1622, 0.1732, 0], ["Cd", "4a", 0, 0.3433, 0.4815], ["Se", "8b", 0.1637, 0.1685, 0.618], ["S", "4a", 0, 0.3398, 0.1191]], "relaxed_in": "r²SCAN+rVV10", "starting_structure": "a calculated one from the Alexandria database"}, "ground_state": {"method": "r²SCAN+rVV10", "program": "dft", "energy_above_hull_meV_per_atom": 39, "magnetic_order": "none"}, "notes_on_the_results": {"notes": ["This run failed a check, so its figures are only in these notes, as calculated, and aren't given as values. In r²SCAN+rVV10 the crystal's own gap is only 0.09 eV, under our limit of 0.15 eV, below which a Berry phase may not be converged.", "No polarisation or barrier is given. The reference is a non-polar structure halfway to the reversed crystal, but it has no gap, or nearly none, in r²SCAN+rVV10 (whose gaps are usually too narrow). Each atom is taken straight to a nearby place of its kind in the reversed copy, so routes on which a group turns far, and most on which layers slide, aren't tried.", "Relaxed with its symmetry held, the reference has space group Cmcm, and came out 102 meV per atom above the crystal.", "With its own axes and origin, it has a = 13.474 Å, b = 7.774 Å and c = 6.127 Å, with Hg at 8g (0.1616, 0.1718, 0.25), Cd at 4c (0, 0.6584, 0.25), Se at 8g (0.1658, 0.8327, 0.25) and S at 4c (0, 0.3368, 0.25).", "A far one, in space group C2/c, lies 481 meV per atom above the crystal. It gives no polarisation, since it has no gap, or nearly none, in r²SCAN+rVV10 (whose gaps are usually too narrow).", "The remaining notes are on the crystal's structure and ground state.", "In r²SCAN+rVV10, a gap as narrow as this crystal's is often half the real one, or less."]}, "run_times": {"this_property": ["r²SCAN+rVV10 relaxation, 6 runs (12 atoms): from 12 s (120 k-points, 2 steps) to 37 s (120 k-points, 14 steps) on 16 vCPUs (AMD EPYC), summing to 2.5 min.", "The learned potential PET-OMat, screening of polarisation-switching paths (12 atoms, 3 paths): 20 s on 4 vCPUs (AMD EPYC).", "r²SCAN+rVV10 single point (12 atoms, 320 k-points): 23 s on 16 vCPUs (AMD EPYC).", "Together these used 47 vCPU-minutes."]}}